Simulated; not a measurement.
{"formula": "Sr2CuAu2", "space_group": "C2/m", "property": "relaxed structure and formation energy", "method": {"name": "r²SCAN", "program": "dft", "known_error": "On alloys and other crystals with few anions or none in our tests, it missed measured formation enthalpies by 0.05 eV per atom and volumes by 1.5% on average. Its competing phases and elements may have used any of our builds. Put on one zero, their energies agreed within 0.13 meV per atom in nine of ten, but about one magnetic run in fifty ended in another state."}, "notes": ["A learned potential took the relaxation's first steps, and DFT finished it. No distortion of lower symmetry was looked for, except any that an order of spins or orbitals brings, so the crystal may be unstable against one.", "The values with spin–orbit coupling rest on a further run, with no atom moved. All the others leave it out.", "The hull is built from a list of measured and predicted phases of these elements, in the same method. Most of those were relaxed by a learned potential and then loosely by DFT, which in a few left the potential's cell as it was.", "In our tests the cohesive energies of 22 transition metals missed by 0.4 eV per atom on average, and a compound carries its elements' errors in proportion.", "The states at the Fermi level are averaged over about 0.1 eV.", "A label such as Sr1 counts that element's sites, in the structure's order.", "The formation energy is relative to fcc Sr (ferromagnetic in r²SCAN, unlike the real metal; the moments lower that metal by about 8 meV per Sr atom), fcc Cu and fcc Au.", "Our list of phases has no other structure of this formula, so none was compared."], "values": {"formation_energy_eV_per_atom": -0.606, "energy_above_hull_meV_per_atom": 52, "cohesive_energy_eV_per_atom": 3.47, "band_gap_eV": 0.0, "states_at_fermi_level_per_eV_per_atom": 0.44, "unenhanced_sommerfeld_coefficient_mJ_per_K2_per_mol_of_atoms": 1.05, "density_g_per_cm3": 8.04, "volume_Å3_per_atom": 26.14, "magnetic_order": "none", "formation_energy_with_spin_orbit_eV_per_atom": -0.609, "band_gap_with_spin_orbit_eV": 0.0, "states_at_fermi_level_with_spin_orbit_per_eV_per_atom": 0.47, "dimensions_of_bonding": 3, "is_polar": false, "nearest_neighbours_Å": {"Cu–Au": 2.56, "Sr–Au": 3.17, "Sr–Cu": 3.24}, "neighbours": {"Sr1": "6 Au at 3.17 to 3.32 Å, 2 Cu at 3.24 Å and 6 Sr at 3.87 to 4.23 Å", "Sr2": "4 Cu (2 at 3.24, 1 at 3.38 and 1 at 3.39 Å) and 7 Au at 3.26 to 3.40 Å", "Cu": "3 Au (2 at 2.56 and 1 at 2.60 Å) and 6 Sr (4 at 3.24, 1 at 3.38 and 1 at 3.39 Å)", "Au1": "2 Cu at 2.56 Å, 1 Au at 2.82 Å and 6 Sr at 3.17 to 3.37 Å", "Au2": "1 Cu at 2.60 Å, 1 Au at 2.99 Å and 7 Sr at 3.27 to 3.40 Å"}, "lowest_mixture_of_other_formulas": [{"formula": "SrAu", "space_group": "P2_1/m", "share_of_atoms": 0.8, "formation_energy_eV_per_atom": -0.822, "structure_is_from": "the Materials Project"}, {"formula": "Cu", "share_of_atoms": 0.2}], "energy_above_that_mixture_meV_per_atom": 52}, "structure": {"cell": {"a": 11.415, "b": 4.412, "c": 11.69, "beta": 117.4}, "sites": [["Sr", "4i", 0.088, 0, 0.3927], ["Sr", "4i", 0.3098, 0, 0.8575], ["Cu", "4i", 0.4132, 0, 0.1797], ["Au", "4i", 0.0538, 0, 0.9131], ["Au", "4i", 0.3709, 0, 0.3801]], "relaxed_in": "r²SCAN", "before_relaxation": {"source": "a calculated one from the Alexandria database", "space_group": "C2/m", "cell": {"a": 11.497, "b": 4.47, "c": 11.825, "beta": 117.74}, "sites": [["Sr", "4i", 0.0866, 0, 0.3921], ["Sr", "4i", 0.3109, 0, 0.8569], ["Cu", "4i", 0.4104, 0, 0.1785], ["Au", "4i", 0.0555, 0, 0.9144], ["Au", "4i", 0.3688, 0, 0.3806]]}}, "notes_on_the_results": {"notes": ["No lower state came from starting with parallel or opposed spins."]}, "run_times": {"relaxation_and_ground_state": ["The learned potential PET-MAD, first guess at the structure, which DFT may not use (10 atoms): 13 s on 4 vCPUs (AMD EPYC).", "r²SCAN single point, 4 runs (10 atoms): from 11 s (135 k-points, light settings) to 15 s (40 k-points, spin-polarised) on 4 vCPUs (AMD EPYC), summing to 53 s.", "r²SCAN single point, 9 runs: from 6 s (10 atoms, 135 k-points, spin-polarised, light settings) to 31 s (20 atoms, 72 k-points, spin-polarised, light settings) on 16 vCPUs (AMD EPYC), summing to 2.3 min.", "r²SCAN relaxation (10 atoms, 180 k-points, 5 steps): 17 s on 16 vCPUs (AMD EPYC).", "r²SCAN single point with band energies (10 atoms, 200 k-points, bands at 278 k-points): 25 s on 16 vCPUs (AMD EPYC).", "r²SCAN single point with density of states (10 atoms, 100 k-points, 800-point k-mesh for the density of states): 16 s on 16 vCPUs (AMD EPYC).", "r²SCAN+SOC single point with density of states (10 atoms, 100 k-points, 800-point k-mesh for the density of states): 38 s on 16 vCPUs (AMD EPYC).", "Together these used 67 vCPU-minutes."]}}